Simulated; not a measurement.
{"formula": "Sr2MgPt3Ga4", "space_group": "P-4m2", "property": "electric field gradients and quadrupole couplings", "method": {"name": "r²SCAN", "program": "dft", "known_error": "These runs use's own PAW data, which differ from the ground state's."}, "notes": ["The gradients are for atoms at rest. Vzz is the tensor's principal value of largest size. A coupling is the size of eQVzz/h, for the isotope's tabulated quadrupole moment Q (Stone, IAEA, INDC(NDS)-0833, 2021). A site's number counts its element's sites in the structure's order.", "Spin–orbit coupling is left out, which can move the gradients at and beside Pt. In our tests it moved some heavy elements' by next to nothing, and Bi's in Bi₂Se₃ by over half."], "caution": "Some of these results are doubtful; see the notes after them.", "structure": {"cell": {"a": 4.326, "c": 10.893}, "sites": [["Sr", "2g", 0, 0.5, 0.2592], ["Mg", "1a", 0, 0, 0], ["Pt", "1b", 0.5, 0.5, 0], ["Pt", "2g", 0, 0.5, 0.6253], ["Ga", "1c", 0.5, 0.5, 0.5], ["Ga", "1d", 0, 0, 0.5], ["Ga", "2g", 0, 0.5, 0.8584]], "relaxed_in": "r²SCAN", "starting_structure": "a calculated one from the Alexandria database"}, "values": {"sites": {"Sr": {"Vzz_1e21_V_per_m2": 3.74, "asymmetry": 0.08, "isotope": "87Sr", "quadrupole_coupling_size_MHz": 27.6, "highest_NQR_line_MHz": 4.6}, "Mg": {"Vzz_1e21_V_per_m2": 0.27, "asymmetry": 0.0, "isotope": "25Mg", "quadrupole_coupling_size_MHz": 1.29, "highest_NQR_line_MHz": 0.386}, "Pt1": {"Vzz_1e21_V_per_m2": 0.91, "asymmetry": 0.0, "Vzz_axis": "along c"}, "Pt2": {"Vzz_1e21_V_per_m2": -7.73, "asymmetry": 0.06, "Vzz_axis": "along c (towards a neighbouring Ga)"}, "Ga1": {"Vzz_1e21_V_per_m2": -2.32, "asymmetry": 0.0, "isotope": "69Ga", "quadrupole_coupling_size_MHz": 9.58, "highest_NQR_line_MHz": 4.79}, "Ga2": {"Vzz_1e21_V_per_m2": -1.7, "asymmetry": 0.0, "isotope": "69Ga", "quadrupole_coupling_size_MHz": 7.01, "highest_NQR_line_MHz": 3.51}, "Ga3": {"Vzz_1e21_V_per_m2": -3.68, "asymmetry": 0.41, "isotope": "69Ga", "quadrupole_coupling_size_MHz": 15.2, "highest_NQR_line_MHz": 7.83}}}, "ground_state": {"method": "r²SCAN", "program": "dft", "energy_above_hull_meV_per_atom": 66, "magnetic_order": "none"}, "notes_on_the_results": {"notes": ["At Pt1, a coarser mesh of k-points changes the gradient by 23%.", "By Löwdin's projections in the DFT code, Pt1's d orbitals hold 9.09 electrons, and dxy + dx²−y² − (dxz + dyz)/2 − dz² is +0.02, with z along the axis of Vzz; Pt2's d orbitals hold 9.02 electrons, and dxy + dx²−y² − (dxz + dyz)/2 − dz² is +0.01, with z along the axis of Vzz. These counts move charge from anions to cations, so they compare only between sites with like neighbours, and to about 0.03 electron. A positive imbalance makes Vzz more positive, but uneven p orbitals, which aren't counted, often outweigh it.", "The gradient at Pt1 and Pt2 is what is left of large parts that cancel.", "At Sr, Mg, Ga1, Ga2 and Ga3, a coarser mesh of k-points may change the gradient by up to a quarter, or by 0.04 × 10²¹ V/m² where it is small.", "We haven't compared a gradient at Pt1 and Pt2 with measurement, so the known error doesn't cover it."]}, "run_times": {"this_property": ["r²SCAN single point with electric field gradients (10 atoms, 1,960 k-points): 94 s on 4 vCPUs (Intel Xeon).", "r²SCAN single point with electric field gradients on a coarser k-mesh as a check (10 atoms, 968 k-points): 46 s on 4 vCPUs (Intel Xeon).", "r²SCAN single point (10 atoms, 432 k-points): 39 s on 4 vCPUs (AMD EPYC).", "Together these used 12 vCPU-minutes."]}}